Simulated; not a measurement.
{"formula": "BaSn2S5", "space_group": "Pccn", "property": "lattice thermal conductivity", "of": {"temperature_K": 300}, "method": {"name": "the phonons' Boltzmann equation with three-phonon, four-phonon and isotope scattering, and wave-like tunnelling between branches, on forces from r²SCAN+rVV10", "program": "The DFT code, phono3py 4.13 and FourPhonon 1.3, with our own scripts for the force constants", "known_error": "In our test of r²SCAN near 300 K on 44 crystals that are bonded in three dimensions, it lay typically 13% above single crystals' measured values and 50% above polycrystals', and one in ten was off by a factor of 2."}, "notes": ["The conductivity is a mean over directions, for the perfect lattice as it is at 0 K, whether or not that survives to this temperature.", "The force constants were fitted to the forces in 46 randomly displaced supercells, with Born charges found by perturbation theory with r²SCAN.", "The strongest bonds set the cubic forces' share, which says little of a loosely held atom.", "The carriers' medians are weighted by the heat that each mode carries, and that of the free path needn't be the product of the other two. These medians follow whichever modes still carry the heat, so more scattering can raise them.", "The carriers' speed along a direction is only its part that way, and the figures that name no direction are of the mean.", "Branches are counted from the lowest at each wavevector.", "The phonons' mesh has 175 wavevectors, and a listed mode's share of the heat is that of all its equivalent wavevectors together. The modes nearest Γ also stand for the longer waves that the mesh misses, so their shares, and those of the lowest frequencies, depend on the mesh.", "Tunnelling between branches is in the conductivity, and is left out of the shares of the heat and of the medians.", "An element's sites are numbered in the order in which the structure lists them.", "Wavevectors q are in the reciprocal axes of the conventional cell.", "The values leave out spin–orbit coupling.", "The remaining notes are on the crystal's structure and ground state.", "The gap in r²SCAN+rVV10 is typically 20 to 30% too narrow, by our tests."], "values": {"conductivity_W_per_m_K": 1.7, "conductivity_by_axis_W_per_m_K": {"a": 2.5, "b": 1.6, "c": 0.87}, "isotopically_pure_conductivity_W_per_m_K": 1.7, "conductivity_in_100_nm_grains_W_per_m_K": 1.2, "conductivity_by_axis_within_one_100_nm_grain_W_per_m_K": {"a": 2.0, "b": 1.1, "c": 0.62}, "frequency_below_which_heat_is_carried_in_100_nm_grains_cm-1": {"50%": 41, "90%": 150}, "percent_of_heat_by_the_lowest_three_branches_in_100_nm_grains": 51, "lattice_thermal_diffusivity_mm2_per_s": 1.1, "isochoric_heat_capacity_MJ_per_m3_K": 1.5, "heat_carriers": {"median_free_path_nm": 26, "median_speed_km_per_s": 2.0, "median_lifetime_ps": 13, "percent_of_heat_capacity_that_carries_half_the_heat": 0.78}, "heat_carriers_along_the_best_direction": {"median_speed_km_per_s": 1.6, "median_lifetime_ps": 9.1, "percent_of_heat_capacity_that_carries_half_the_heat": 0.84}, "heat_carriers_along_the_worst_direction": {"median_speed_km_per_s": 1.5, "median_lifetime_ps": 19, "percent_of_heat_capacity_that_carries_half_the_heat": 0.21}, "frequency_below_which_heat_is_carried_cm-1": {"50%": 36, "90%": 129}, "percent_of_heat_by_frequency_cm-1": {"0 to 20": 20, "20 to 40": 42, "40 to 60": 18, "60 to 80": 5, "80 to 100": 3, "100 to 120": 2, "120 to 140": 3, "140 to 160": 1, "160 to 180": 1, "180 to 200": 1, "over 200": 5}, "percent_of_heat_by_branch": {"1": 20, "2": 24, "3": 18, "4": 8, "5": 3, "6": 2, "7 to 96": 25}, "modes_that_carry_the_most_heat": [{"branch": 3, "at": "q = (0, 1/5, 0)", "equivalent_wavevectors": 2, "frequency_cm-1": 24, "speed_km_per_s": 3.6, "lifetime_ps": 49, "percent_of_heat": 4.4}, {"branch": 3, "at": "q = (1/7, 0, 1/5)", "equivalent_wavevectors": 4, "frequency_cm-1": 36, "speed_km_per_s": 4.2, "lifetime_ps": 15, "percent_of_heat": 3.3}, {"branch": 3, "at": "q = (1/7, 0, 0)", "equivalent_wavevectors": 2, "frequency_cm-1": 34, "speed_km_per_s": 4.6, "lifetime_ps": 17, "percent_of_heat": 3.0}, {"branch": 4, "at": "q = (0, 1/5, 1/5)", "equivalent_wavevectors": 4, "frequency_cm-1": 32, "speed_km_per_s": 3.4, "lifetime_ps": 20, "percent_of_heat": 2.7}, {"branch": 2, "at": "q = (0, 1/5, 0)", "equivalent_wavevectors": 2, "frequency_cm-1": 16, "speed_km_per_s": 2.4, "lifetime_ps": 63, "percent_of_heat": 2.6}, {"branch": 2, "at": "q = (1/7, 0, 0)", "equivalent_wavevectors": 2, "frequency_cm-1": 19, "speed_km_per_s": 2.5, "lifetime_ps": 49, "percent_of_heat": 2.6}, {"branch": 1, "at": "q = (0, 1/5, 0)", "equivalent_wavevectors": 2, "frequency_cm-1": 15, "speed_km_per_s": 2.4, "lifetime_ps": 58, "percent_of_heat": 2.2}, {"branch": 2, "at": "q = (1/7, 0, 1/5)", "equivalent_wavevectors": 4, "frequency_cm-1": 22, "speed_km_per_s": 2.3, "lifetime_ps": 33, "percent_of_heat": 2.2}], "heat_capacity_weighted_anharmonic_linewidth_percent_of_frequency": 2.3, "cubic_forces_at_classical_thermal_displacements_percent_of_harmonic": 18, "four_phonon_percent_of_heat_carrying_phonons_scattering": 7, "tunnelling_percent_of_conductivity": 11}, "structure": {"cell": {"a": 6.673, "b": 10.693, "c": 11.352}, "sites": [["Ba", "4c", 0.25, 0.25, 0.1979], ["Sn", "8e", 0.2463, 0.5597, 0.4716], ["S", "4d", 0.25, 0.75, 0.3438], ["S", "8e", 0.0499, 0.5287, 0.6505], ["S", "8e", 0.0708, 0.1357, 0.4364]], "relaxed_in": "r²SCAN+rVV10", "starting_structure": "a measured one from the Crystallography Open Database"}, "ground_state": {"method": "r²SCAN+rVV10", "program": "dft", "energy_above_hull_meV_per_atom": 6, "magnetic_order": "none"}, "notes_on_the_results": {"notes": ["The conductivity would be 7% higher without four-phonon scattering, and unchanged in the relaxation-time approximation.", "Our own correction for the longest sound waves, which phono3py's mesh samples poorly, gives 15% of the conductivity.", "The grains' walls are taken to scatter every phonon. The conductivity in grains includes 0.19 W/(m K) of tunnelling, which was calculated again with the walls' scattering added to the modes' widths. The values by axis within one grain include tunnelling.", "Tunnelling isn't calculated again for the mean values without four-phonon scattering and with one isotope of each element, but is held at 0.18 W/(m K).", "By the fitted force constants, the lowest optical mode at Γ is 28 cm⁻¹, moving the atoms mostly along a, with 52% of its kinetic energy on Sn, 31% on S (14% on S3 and 12% on S2) and 18% on Ba; and the lowest mode of the waves that double the cell, at q = (0, 0, 1/2), is 20 cm⁻¹, moving the atoms mostly along a, with 47% of its kinetic energy on Sn, 29% on S (13% on S3 and 12% on S2) and 23% on Ba. Under 40 cm⁻¹ the fit can be off by tens of cm⁻¹, and can hide a weak instability. A mode can be low because its atoms are heavy, so these shares needn't show which atom is held most loosely.", "A separate calculation of its harmonic spectrum, by frozen waves, found no imaginary mode at its own wavevectors."]}, "run_times": {"this_property": ["Drawing of randomly displaced supercells: 3 s on 4 vCPUs (AMD EPYC).", "r²SCAN+rVV10 single point, 50 runs: from 14 s (128 atoms, 1 k-point) to 1.9 min (160 atoms, 2×2×2 k-mesh) on 16 vCPUs (AMD EPYC), summing to 26 min.", "r²SCAN DFPT permittivity and Born charges with their ground state (32 atoms, 24 k-points, further k-points of its own for the field's response): 65 s on 16 vCPUs (AMD EPYC).", "phono3py and FourPhonon, phonon Boltzmann transport with three-phonon scattering and randomly sampled four-phonon processes, after a fit of force constants to given forces (32 atoms, 175 three-phonon q-points): 8.4 min on 16 vCPUs (AMD EPYC).", "Together these used 9.3 vCPU-hours."]}}